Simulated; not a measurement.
{"formula": "Cr2V4Se9", "space_group": "C2/c", "property": "band gap", "method": {"name": "HSE06, without phonons or spin–orbit coupling", "program": "dft", "known_error": "In our tests HSE06 left no gap in two magnets that are measured to have one of about 1 eV or more."}, "notes": ["The calculation keeps the crystal's symmetry, so it could miss a gap that needs orbitals or charges to order, or atoms to pair.", "The remaining notes are on the crystal's structure and ground state.", "Without a U, r²SCAN can turn an insulating sulfide or selenide with moments into a metal, as r²SCAN did GaV₄S₈ in our tests, though most such metals had no gap in HSE06 either.", "r²SCAN can give a metal moments that are too large, or that the real one lacks, and can choose the wrong order."], "values": {"band_gap_eV": 0.0}, "structure": {"cell": {"a": 10.94, "b": 6.489, "c": 16.976, "beta": 90.66}, "sites": [["Cr", "8f", 0.0015, 0.0032, 0.157], ["V", "8f", 0.156, 0.4976, 0.5046], ["V", "8f", 0.1695, 0.4979, 0.3259], ["Se", "4e", 0, 0.3124, 0.25], ["Se", "8f", 0.003, 0.3425, 0.9101], ["Se", "8f", 0.1598, 0.1563, 0.753], ["Se", "8f", 0.1689, 0.1804, 0.4172], ["Se", "8f", 0.1735, 0.1601, 0.0803]], "relaxed_in": "r²SCAN", "starting_structure": "a calculated one from the Alexandria database"}, "ground_state": {"method": "r²SCAN", "program": "dft", "energy_above_hull_meV_per_atom": 44, "band_gap_eV": 0.0, "magnetic_order": "ferromagnetic"}, "notes_on_the_results": {"notes": ["It isn't counted as a half-metal in HSE06: the majority spin has a gap of 0.16 eV, but the Fermi level lies at or beyond its upper edge."]}, "run_times": {"this_property": ["HSE06 single point with band energies, 2 runs (30 atoms, 16 k-points, bands at 10 k-points, spin-polarised): 4.6 to 10 min each on 32 vCPUs (Intel Xeon).", "PBEsol+U single point, 7 runs (30 atoms, 9 k-points, spin-polarised): 34 s to 2.8 min each on 4 vCPUs (Intel Xeon), summing to 14 min.", "PBEsol+U search for the lowest filling of the orbitals (30 atoms, 9 k-points, spin-polarised, light settings): 7.3 min on 16 vCPUs (AMD EPYC).", "Together these used 11 vCPU-hours."]}}